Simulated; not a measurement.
{"formula": "RbZn2MnCl8", "space_group": "P-1", "property": "relaxed structure and formation energy", "method": {"name": "r²SCAN+U+rVV10 (U = 1.7 eV on Mn)", "program": "dft", "known_error": "On oxides and halides with a U in our tests, it missed measured formation enthalpies by 0.03 eV per atom and volumes by 2% on average. Its competing phases and elements may have used any of our builds. Put on one zero, their energies agreed within 0.13 meV per atom in nine of ten, but about one magnetic run in fifty ended in another state."}, "notes": ["A learned potential took the relaxation's first steps, and DFT finished it. No distortion of lower symmetry was looked for, except any that an order of spins or orbitals brings, so the crystal may be unstable against one.", "The hull is built from a list of measured and predicted phases of these elements, in the same method. Most of those were relaxed by a learned potential and then loosely by DFT, which in a few left the potential's cell as it was.", "The energies of the metals with a U, and of O₂, F₂ and Cl₂, each have a shift that is fitted to measured formation enthalpies.", "A label such as Cl1 counts that element's sites, in the structure's order.", "The formation energy is relative to bcc Rb, hcp Zn, Mn's fitted energy and Cl₂'s fitted energy.", "Our list of phases has no other structure of this formula, so none was compared.", "In our tests on five chlorides and bromides, the gap in r²SCAN with a U was up to 1.5 eV too narrow.", "r²SCAN+U+rVV10 can choose the wrong magnetic order, or give one to a crystal that really has none.", "With a U, an order of the d orbitals can distort a crystal far more than it really does."], "caution": "Some of these results are doubtful; see the notes after them.", "values": {"formation_energy_eV_per_atom": -1.449, "energy_above_hull_meV_per_atom": 56, "band_gap_eV": 0.29, "gap_is_direct": false, "least_direct_gap_eV": 0.39, "density_g_per_cm3": 3.15, "volume_Å3_per_atom": 24.34, "magnetic_order": "ferromagnetic", "kind_of_order_is_decided_in_this_method": false, "net_moment_μB_per_formula_unit": 4.0, "dimensions_of_bonding": 3, "is_polar": false, "nearest_neighbours_Å": {"Zn–Cl": 2.19, "Mn–Cl": 2.34, "Rb–Cl": 3.48}, "neighbours": {"Rb": "12 Cl at 3.48 to 3.82 Å [RbCl₁₂ cuboctahedron]", "Zn": "4 Cl at 2.19 to 2.33 Å [ZnCl₄ tetrahedron, angles 105 to 113°]", "Mn": "6 Cl (4 at 2.34 and 2 at 2.57 Å) [MnCl₆ octahedron]", "Cl1, Cl2 and Cl4": "1 Zn at 2.24 to 2.33 Å, 1 Mn at 2.34 to 2.57 Å (Zn–Cl–Mn 122 to 123°) and 1 Rb at 3.53 to 3.82 Å", "Cl3": "1 Zn at 2.19 Å and 3 Rb (1 at 3.48, 1 at 3.55 and 1 at 3.63 Å)"}, "lowest_mixture_of_other_formulas": [{"formula": "ZnCl2", "space_group": "P4_2/nmc", "share_of_atoms": 0.5, "formation_energy_eV_per_atom": -1.349, "structure_is_from": "the Materials Project"}, {"formula": "Rb2MnCl6", "space_group": "Fm-3m", "share_of_atoms": 0.375, "formation_energy_eV_per_atom": -1.671, "structure_is_from": "the Materials Project"}, {"formula": "MnCl2", "space_group": "R-3m", "share_of_atoms": 0.125, "formation_energy_eV_per_atom": -1.635, "structure_is_from": "the Materials Project"}], "energy_above_that_mixture_meV_per_atom": 56}, "structure": {"cell": {"a": 6.076, "b": 6.11, "c": 9.459, "alpha": 72.59, "beta": 74.98, "gamma": 61.65}, "sites": [["Rb", "1a", 0, 0, 0], ["Zn", "2i", 0.2375, 0.2305, 0.2644], ["Mn", "1h", 0.5, 0.5, 0.5], ["Cl", "2i", 0.135, 0.789, 0.6647], ["Cl", "2i", 0.223, 0.5624, 0.3452], ["Cl", "2i", 0.3324, 0.3197, 0.0204], ["Cl", "2i", 0.4321, 0.1514, 0.6512]], "relaxed_in": "r²SCAN+U+rVV10 (U = 1.7 eV on Mn)", "before_relaxation": {"source": "a calculated one from the Alexandria database", "space_group": "R-3", "cell": {"a": 6.22, "c": 30.691}, "sites": [["Rb", "3a", 0, 0, 0], ["Zn", "6c", 0, 0, 0.2358], ["Mn", "3b", 0, 0, 0.5], ["Cl", "6c", 0, 0, 0.3084], ["Cl", "18f", 0.0136, 0.3618, 0.2127]]}}, "notes_on_the_results": {"notes": ["The crystal's relaxation moved far from the starting structure.", "The crystal's relaxation began in space group R-3 with 12 atoms in the primitive cell, and didn't keep that symmetry.", "Through its 4 Cl, Zn shares corners with 3 Mn. Through its 6 Cl, Mn shares corners with 6 Zn. That count leaves out Rb.", "The magnetic order is undecided, since the lowest states are too close to rank with confidence.", "The starting structure's symmetry leaves electrons in a partly filled degenerate level, so strains that split it were tried too, and led to this state.", "Occupations of the d shells' natural orbitals, out of 1 for each spin, with U = 1.7 eV on Mn: Mn, majority 1.00 × 3, 0.99, 0.64 and minority 0.22, 0.14, 0.06, 0.05 × 2.", "The electrons with a U may settle in several states, and this is the lowest that a search found in this cell. The orbitals with a U have less symmetry than the starting structure, and the atoms were free to follow.", "The band gap is indirect, from a point near k = (0.33, 0.64, 0.02) to a point near k = (0.44, 0.1, −0.14). At their nearest, the two edges' k-points lie 0.29 Å⁻¹ apart. Both edges of the gap belong to the majority spin. The least direct gap within one spin lies at a point near k = (0.5, 0.19, −0.1). Here k is in the reciprocal axes of the conventional cell."]}, "run_times": {"relaxation_and_ground_state": ["The learned potential PET-OMat, first guess at the structure, which DFT may not use (12 atoms): 20 s on 4 vCPUs (AMD EPYC).", "r²SCAN+U+rVV10 single point, 8 runs (12 atoms, spin-polarised): from 23 s to 3.1 min (both of those: 32 k-points) on 4 vCPUs (Intel Xeon), summing to 13 min.", "r²SCAN+U+rVV10 single point, 45 runs (spin-polarised): from 5 s (12 atoms, 81 k-points, light settings) to 3.0 min (48 atoms, 128 k-points) on 16 vCPUs (Intel Xeon), summing to 18 min.", "r²SCAN+U+rVV10 search for the lowest filling of the orbitals, 3 runs (12 atoms, spin-polarised, light settings): from 41 s (12 k-points) to 5.1 min (16 k-points) on 4 vCPUs (Intel Xeon), summing to 6.7 min.", "r²SCAN+U+rVV10 relaxation, 5 runs (spin-polarised): from 20 s (12 atoms, 196 k-points, 2 steps) to 3.4 min (48 atoms, 40 k-points, 10 steps) on 16 vCPUs (Intel Xeon), summing to 5.7 min.", "r²SCAN+U+rVV10 single point, 3 runs (24 atoms, spin-polarised, light settings): from 62 s (54 k-points) to 1.9 min (64 k-points) on 16 vCPUs (Intel Xeon), summing to 4.1 min.", "r²SCAN+U+rVV10 single point with band energies, 3 runs (12 atoms, 144 k-points, spin-polarised): from 22 s (bands at 15 k-points) to 35 s (bands at 267 k-points) on 16 vCPUs (Intel Xeon), summing to 87 s.", "Together these used 9.2 vCPU-hours."]}}